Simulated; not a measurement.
{"formula": "PtTeCl2", "space_group": "P2_1/m", "property": "electric field gradients and quadrupole couplings", "method": {"name": "r²SCAN+rVV10", "program": "dft", "known_error": "In our tests on 74 crystals, 83 quadrupole couplings of various elements lay typically 10% from the measured ones, and within 25% four times in five, though small ones can be far off."}, "notes": ["The gradients are for atoms at rest. Vzz is the tensor's principal value of largest size. A coupling is the size of eQVzz/h, for the isotope's tabulated quadrupole moment Q (Stone, IAEA, INDC(NDS)-0833, 2021). A site's number counts its element's sites in the structure's order.", "Spin–orbit coupling is left out, which can move the gradients at and beside Pt and Te. In our tests it moved some heavy elements' by next to nothing, and Bi's in Bi₂Se₃ by over half.", "The remaining notes are on the crystal's structure and ground state.", "In our tests on compounds of Rh, Ir, Pd, Pt or Au with oxygen or a halogen, the gap in r²SCAN+rVV10 was typically 30 to 50% narrower than HSE06's, which may itself be too wide."], "structure": {"cell": {"a": 7.849, "b": 3.712, "c": 7.481, "beta": 111.94}, "sites": [["Pt", "2e", 0.1627, 0.25, 0.2108], ["Te", "2e", 0.7822, 0.25, 0.9941], ["Cl", "2e", 0.4541, 0.25, 0.7703], ["Cl", "2e", 0.8762, 0.25, 0.5943]], "relaxed_in": "r²SCAN+rVV10", "starting_structure": "a calculated one from the Alexandria database"}, "values": {"sites": {"Pt": {"Vzz_1e21_V_per_m2": null}, "Te": {"Vzz_1e21_V_per_m2": 62.5, "asymmetry": 0.53}, "Cl1": {"Vzz_1e21_V_per_m2": 20.9, "asymmetry": 0.12, "Vzz_axis": "towards a neighbouring Te", "isotope": "35Cl", "quadrupole_coupling_size_MHz": 41.4, "highest_NQR_line_MHz": 20.7}, "Cl2": {"Vzz_1e21_V_per_m2": -14.7, "asymmetry": 0.42, "Vzz_axis": "at 89° to its shortest bond (to Pt)", "isotope": "35Cl", "quadrupole_coupling_size_MHz": 29.1, "highest_NQR_line_MHz": 15.0}}}, "ground_state": {"method": "r²SCAN+rVV10", "program": "dft", "energy_above_hull_meV_per_atom": 7, "magnetic_order": "none"}, "notes_on_the_results": {"notes": ["In 10²¹ V/m², Vzz comes out as +19.6 (asymmetry 0.24) at Pt. That isn't given as a value, since it's what is left of large parts that cancel, on which our codes have disagreed.", "By Löwdin's projections, Cl1's p orbital along the axis of Vzz holds 1.54 electrons, and the two across it 1.94 each on average; Cl2's p orbital along the axis of Vzz holds 1.95 electrons, and the two across it 1.73 each on average. These counts move charge from anions to cations, so they compare only between sites with like neighbours, and to about 0.03 electron. In our tests such counts followed large changes of a gradient, but not always those of about 10%."]}, "run_times": {"this_property": ["r²SCAN+rVV10 single point with electric field gradients (8 atoms, 192 k-points): 28 s on 4 vCPUs (Intel Xeon).", "r²SCAN+rVV10 single point (8 atoms, 192 k-points): 37 s on 4 vCPUs (Intel Xeon).", "Together these used 4.3 vCPU-minutes."]}}